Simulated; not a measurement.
{"formula": "Ca2NiCuGa", "space_group": "Imm2", "property": "orbital make-up of the electronic states", "method": {"name": "r²SCAN, with Löwdin's projections of the states", "program": "our DFT code", "known_error": "In our tests on 61 crystals, our DFT code and VASP agreed within 0.05 eV on a centre and 1 point on a share nine times in ten, but another choice of orbitals often changes a share by 10 to 60% of itself, and typically moves a centre by 0.1 eV, or by 0.3 for an early metal's d and 0.7 for a metal's p."}, "notes": ["Our DFT code projects the states on free atoms' orbitals, made orthogonal by Löwdin's method, and our own script averages over energy, so counts and shares are approximate.", "A shell's centre is the mean energy of the middle 80% of its filled states, over all its element's atoms, and its marks are the means around their 10% and 90% points. Its count includes its share of the bonds, so a formally empty shell has one too.", "Energies are from the Fermi level, and states are counted down to −12 eV, or −17 for Ga 4s and Ga 4p. A shell may have gaps between its marks, so its centre is a mean and needn't be a level. Weight in a distant band can pull a mark far out, and the centre too.", "Densities of states are of both spins, and are converged to about 5%, except beside narrow peaks and in dips. Those at the Fermi level are averaged over about 0.1 eV, so beside a steep edge they take in its tail.", "The rest of the states lies in shells that aren't named, such as most elements' outer s, or in no orbital, as between the atoms. Most metals' empty p shells aren't projected on, so their neighbours' counts and shares take in part of that weight.", "The empty d shell of Ca is projected on for the shares, and not for the counts.", "The d shell of Ca is wide enough to take in part of the neighbours' states, so its weight at the Fermi level can be too high."], "structure": {"cell": {"a": 4.185, "b": 9.048, "c": 5.253}, "sites": [["Ca", "4d", 0, 0.3076, 0], ["Ni", "2a", 0, 0, 0.2442], ["Cu", "2a", 0, 0, 0.7485], ["Ga", "2b", 0, 0.5, 0.5121]], "relaxed_in": "r²SCAN", "starting_structure": "a calculated one from the Open Quantum Materials Database"}, "values": {"filled_shells": {"Ni 3d": {"electrons_per_atom": 9.0, "centre_eV": -1.61, "lower_mark_eV": -2.5, "upper_mark_eV": -0.9}, "Cu 3d": {"electrons_per_atom": 9.8, "centre_eV": -3.25, "lower_mark_eV": -3.6, "upper_mark_eV": -2.5}, "Ga 4s": {"electrons_per_atom": 1.5, "centre_eV": -6.47, "lower_mark_eV": -7.9, "upper_mark_eV": -2.0}, "Ga 4p": {"electrons_per_atom": 3.2, "centre_eV": -2.3, "lower_mark_eV": -4.5, "upper_mark_eV": -0.3}}, "states_at_the_fermi_level_per_eV_per_atom": 0.56, "mean_states_per_eV_per_atom_in_ranges_from_the_fermi_level": {"−1.5 to 0 eV": 0.78, "−0.3 to 0 eV": 0.53, "0 to 0.3 eV": 0.55, "0 to 1.5 eV": 0.55}, "shares_at_the_fermi_level_percent": {"Ga 4p": 33, "Ca 3d": 26, "Ni 3d": 21, "Cu 3d": 3, "Ga 4s": 1, "the rest": 16}, "states_at_the_fermi_level_per_eV_per_atom_of_its_element": {"Ca 3d": 0.37, "Ni 3d": 0.59, "Cu 3d": 0.091, "Ga 4s": 0.027, "Ga 4p": 0.92}}, "ground_state": {"method": "r²SCAN", "program": "our DFT code", "energy_above_hull_meV_per_atom": 17, "magnetic_order": "none"}, "notes_on_the_results": {"notes": ["Within 1.5 eV of the Fermi level the density of states, per eV and atom and averaged over about 0.1 eV, is highest (2.85) at the lower end of that range. Within 1.5 eV of the Fermi level it is lowest (0.39) at +1.05 eV."]}, "run_times": {"this_property": ["Our DFT code, r²SCAN single point with density of states, 2 runs (5 atoms, 9×9×9 k-mesh, 17×17×17 k-mesh for the density of states): 35 to 38 s each on 16 vCPUs (AMD EPYC).", "Of these, the runs added for the analysis of the shells (methods run: r²SCAN) used 9.3 vCPU-minutes.", "Of these, the runs added for the analysis of the Fermi level (methods run: r²SCAN) used 10 vCPU-minutes.", "A calculation may also rest on runs that weren't added for it."]}}